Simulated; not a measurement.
{"formula": "CaTlH", "space_group": "P4/nmm", "property": "electric field gradients and quadrupole couplings", "method": {"name": "r²SCAN", "program": "dft", "known_error": "In our tests on 74 crystals, 83 quadrupole couplings of various elements lay typically 10% from the measured ones, and within 25% four times in five, though small ones can be far off."}, "notes": ["The gradients are for atoms at rest. Vzz is the tensor's principal value of largest size. A coupling is the size of eQVzz/h, for the isotope's tabulated quadrupole moment Q (Stone, IAEA, INDC(NDS)-0833, 2021).", "Spin–orbit coupling is left out, which can move the gradients at and beside Tl. In our tests it moved some heavy elements' by next to nothing, and Bi's in Bi₂Se₃ by over half.", "We haven't compared a gradient at Tl with measurement, so the known error doesn't cover it.", "Our tests had no ²H."], "caution": "Some of these results are doubtful; see the notes after them.", "structure": {"origin_choice": 2, "cell": {"a": 3.853, "c": 8.253}, "sites": [["Ca", "2c", 0.25, 0.25, 0.1474], ["Tl", "2c", 0.25, 0.25, 0.6073], ["H", "2a", 0.75, 0.25, 0]], "relaxed_in": "r²SCAN", "starting_structure": "a calculated one from the Open Quantum Materials Database"}, "values": {"sites": {"Ca": {"Vzz_1e21_V_per_m2": 0.24, "asymmetry": 0.0, "Vzz_axis": "along c", "isotope": "43Ca", "quadrupole_coupling_size_MHz": 0.239, "highest_NQR_line_MHz": 0.051}, "Tl": {"Vzz_1e21_V_per_m2": -23.5, "asymmetry": 0.0}, "H": {"Vzz_1e21_V_per_m2": -0.08, "asymmetry": 0.0, "isotope": "2H", "quadrupole_coupling_size_MHz": 0.0053, "highest_NQR_line_MHz": 0.004}}}, "ground_state": {"method": "r²SCAN", "program": "dft", "energy_above_hull_meV_per_atom": 0, "magnetic_order": "none"}, "notes_on_the_results": {"notes": ["At Tl and H, a coarser mesh of k-points may change the gradient by up to a quarter, or by 0.04 × 10²¹ V/m² where it is small."]}, "run_times": {"this_property": ["r²SCAN single point with electric field gradients (6 atoms, 3,150 k-points): 8 s on 16 vCPUs (Intel Xeon).", "r²SCAN single point with electric field gradients (6 atoms, 1,568 k-points): 16 s on 4 vCPUs (Intel Xeon).", "Together these used 3.2 vCPU-minutes."]}}